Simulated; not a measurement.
{"formula": "BaCa2LaPt", "space_group": "P4/mmm", "property": "orbital make-up of the electronic states", "method": {"name": "r²SCAN, with Löwdin's projections of the states", "program": "our DFT code", "known_error": "In our tests on 61 crystals, our DFT code and VASP agreed within 0.05 eV on a centre and 1 point on a share nine times in ten, but another choice of orbitals often changes a share by 10 to 60% of itself, and typically moves a centre by 0.1 eV, or by 0.3 for an early metal's d and 0.7 for a metal's p."}, "notes": ["Our DFT code projects the states on free atoms' orbitals, made orthogonal by Löwdin's method, and our own script averages over energy, so counts and shares are approximate.", "A shell's centre is the mean energy of the middle 80% of its filled states, over all its element's atoms, and its marks are the means around their 10% and 90% points. Its count includes its share of the bonds, so a formally empty shell has one too.", "Energies are from the Fermi level, and states are counted down to −12 eV, or −17 for Ba 5p and La 5d. A shell may have gaps between its marks, so its centre is a mean and needn't be a level. Weight in a distant band can pull a mark far out, and the centre too.", "Densities of states are of both spins, and are converged to about 5%, except beside narrow peaks and in dips. Those at the Fermi level are averaged over about 0.1 eV, so beside a steep edge they take in its tail.", "The rest of the states lies in shells that aren't named, such as most elements' outer s, or in no orbital, as between the atoms. Most metals' empty p shells aren't projected on, so their neighbours' counts and shares take in part of that weight.", "The empty d shells of Ba and Ca are projected on for the shares, and not for the counts.", "The d shells of Ba, Ca and La are wide enough to take in part of the neighbours' states, so their weight in the filled states and at the Fermi level can be too high.", "The f shell of La is empty in the free atom, so its count is mixed in from other states, and its weight in the filled states and at the Fermi level depends much on the projection.", "These states are calculated without spin–orbit coupling, which would split Ba 5p and Pt 5d."], "structure": {"cell": {"a": 5.882, "c": 5.633}, "sites": [["Ba", "1a", 0, 0, 0], ["Ca", "2e", 0, 0.5, 0.5], ["La", "1c", 0.5, 0.5, 0], ["Pt", "1d", 0.5, 0.5, 0.5]], "relaxed_in": "r²SCAN", "starting_structure": "a calculated one from the Alexandria database"}, "values": {"filled_shells": {"Ba 5p": {"electrons_per_atom": 6.0, "centre_eV": -14.56, "lower_mark_eV": -14.6, "upper_mark_eV": -14.5}, "La 5d": {"electrons_per_atom": 2.6, "centre_eV": -1.54, "lower_mark_eV": -4.1, "upper_mark_eV": -0.2}, "La 4f": {"electrons_per_atom": 0.2, "centre_eV": -2.31, "lower_mark_eV": -3.7, "upper_mark_eV": -0.2}, "Pt 5d": {"electrons_per_atom": 9.2, "centre_eV": -3.51, "lower_mark_eV": -3.9, "upper_mark_eV": -3.1}}, "states_at_the_fermi_level_per_eV_per_atom": 0.73, "mean_states_per_eV_per_atom_in_ranges_from_the_fermi_level": {"−1.5 to 0 eV": 0.68, "−0.3 to 0 eV": 0.84, "0 to 0.3 eV": 0.7, "0 to 1.5 eV": 1.28}, "shares_at_the_fermi_level_percent": {"Ba 5d": 31, "La 5d": 22, "Ca 3d": 21, "La 4f": 3, "Pt 5d": 2, "the rest": 21}, "states_at_the_fermi_level_per_eV_per_atom_of_its_element": {"Ba 5d": 1.14, "Ca 3d": 0.38, "La 5d": 0.8, "La 4f": 0.098, "Pt 5d": 0.087}}, "ground_state": {"method": "r²SCAN", "program": "our DFT code", "energy_above_hull_meV_per_atom": 34, "magnetic_order": "none"}, "notes_on_the_results": {"notes": ["Within 1.5 eV of the Fermi level the density of states, per eV and atom and averaged over about 0.1 eV, is highest (1.85) at +1.10 eV. Within 1.5 eV of the Fermi level it is lowest (0.20) at −1.30 eV."]}, "run_times": {"this_property": ["Our DFT code, r²SCAN single point with density of states, 2 runs (5 atoms, 252 k-points, 1,452-point k-mesh for the density of states): 37 to 39 s each on 4 vCPUs (AMD EPYC).", "Of these, the runs added for the analysis of the shells (methods run: r²SCAN) used 2.6 vCPU-minutes.", "Of these, the runs added for the analysis of the Fermi level (methods run: r²SCAN) used 2.5 vCPU-minutes.", "A calculation may also rest on runs that weren't added for it."]}}